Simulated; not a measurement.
{"formula": "Ca2MgGa3", "space_group": "Cm", "property": "electric field gradients and quadrupole couplings", "method": {"name": "r²SCAN", "program": "dft", "known_error": "In our tests on 74 crystals, 83 quadrupole couplings of various elements lay typically 10% from the measured ones, and within 25% four times in five, though small ones can be far off."}, "notes": ["The gradients are for atoms at rest. Vzz is the tensor's principal value of largest size. A coupling is the size of eQVzz/h, for the isotope's tabulated quadrupole moment Q (Stone, IAEA, INDC(NDS)-0833, 2021). A site's number counts its element's sites in the structure's order."], "caution": "Some of these results are doubtful; see the notes after them.", "values": {"sites": {"Ca1": {"Vzz_1e21_V_per_m2": 1.34, "asymmetry": 0.48, "isotope": "43Ca", "quadrupole_coupling_size_MHz": 1.32, "highest_NQR_line_MHz": 0.277}, "Ca2": {"Vzz_1e21_V_per_m2": 1.16, "asymmetry": 0.4, "isotope": "43Ca", "quadrupole_coupling_size_MHz": 1.14, "highest_NQR_line_MHz": 0.241}, "Mg": {"Vzz_1e21_V_per_m2": 0.9, "asymmetry": 0.91, "isotope": "25Mg", "quadrupole_coupling_size_MHz": 4.35, "highest_NQR_line_MHz": 1.17}, "Ga1": {"Vzz_1e21_V_per_m2": -2.67, "asymmetry": 0.77, "Vzz_axis": "at 80° to its shortest bond (to Ga)", "isotope": "69Ga", "quadrupole_coupling_size_MHz": 11.0, "highest_NQR_line_MHz": 6.04}, "Ga2": {"Vzz_1e21_V_per_m2": 5.71, "asymmetry": 0.99, "isotope": "69Ga", "quadrupole_coupling_size_MHz": 23.6, "highest_NQR_line_MHz": 13.6}, "Ga3": {"Vzz_1e21_V_per_m2": -3.65, "asymmetry": 0.51, "Vzz_axis": "at 58° to its shortest bond (to Ga)", "isotope": "69Ga", "quadrupole_coupling_size_MHz": 15.1, "highest_NQR_line_MHz": 7.86}}}, "structure": {"cell": {"a": 10.709, "b": 4.486, "c": 7.482, "beta": 131.14}, "sites": [["Ca", "2a", 0, 0, 0], ["Ca", "2a", 0.1078, 0, 0.6198], ["Mg", "2a", 0.3852, 0, 0.2174], ["Ga", "2a", 0.3949, 0, 0.6069], ["Ga", "2a", 0.7028, 0, 0], ["Ga", "2a", 0.7237, 0, 0.3994]], "relaxed_in": "r²SCAN", "starting_structure": "a guess, made by putting other elements into another crystal's structure, and relaxing or resizing it with learned potentials"}, "ground_state": {"method": "r²SCAN", "program": "dft", "energy_above_hull_meV_per_atom": 28, "magnetic_order": "none"}, "notes_on_the_results": {"notes": ["By Löwdin's projections, Ga1's p orbital along the axis of Vzz holds 1.03 electrons, and the two across it 0.77 each on average; Ga2's p orbital along the axis of Vzz holds 0.77 electrons, and the two across it 1.04 each on average; Ga3's p orbital along the axis of Vzz holds 0.94 electrons, and the two across it 0.78 each on average. These counts move charge from anions to cations, so they compare only between sites with like neighbours, and to about 0.03 electron. In our tests such counts followed large changes of a gradient, but not always those of about 10%.", "At Ca1, Ca2 and Mg, a coarser mesh of k-points may change the gradient by up to a quarter, or by 0.04 × 10²¹ V/m² where it is small.", "Where the asymmetry is near 1, Vzz's sign and axis say little."]}, "run_times": {"this_property": ["r²SCAN single point with electric field gradients, 2 runs (6 atoms): 19 s (1,440 k-points) and 34 s (3,072 k-points) on 16 vCPUs (AMD EPYC).", "r²SCAN single point (6 atoms, 672 k-points): 42 s on 4 vCPUs (AMD EPYC).", "Together these used 17 vCPU-minutes."]}}